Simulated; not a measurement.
{"fragment": "CoH(PF3)4", "formula": "CoP4HF12", "face": "CoSi(100)", "about": "Part of a network of reactions for the thermal atomic layer deposition of CoSi on itself. The slab was cut from the crystal at rev-vdW-DF2's lattice (a = 4.419 Å), and is 7.5 Å thick, with its lowest 50% of atoms held and Co and Si outermost. In rev-vdW-DF2 it had the lowest surface energy, by only 1 to 3%, of 29 endings of 6 low-index faces that aren't polar, each in its smallest cell, at chemical potentials midway between those of the film's equilibria with its two neighbouring solids. In rev-vdW-DF2's tests of this slab with Cl, CO and an adatom, a finer k-mesh than the energies' moved an energy of adsorption by up to 0.008 eV (0.5%), a wider cell (where the site was the same) by 0.005 eV (0.3%), and more held layers by 0.01 eV (0.7%), where the percentages are of those energies' mean size. The clean slab has no moment in rev-vdW-DF2, but r²SCAN+rVV10 has a magnetic state that is 20 meV an atom lower, which isn't used.", "method": "Plane-wave PAW DFT. rev-vdW-DF2 made the structures and vibrations, from starts that learned potentials proposed, and r²SCAN+rVV10, optB88-vdW and RPBE are single points on those structures. optB88-vdW is close kin to rev-vdW-DF2, so their agreement shows little, and RPBE has no dispersion, so it binds large fragments too weakly. A star marks what is adsorbed. Each fragment is alone in its cell on a clean face, where a film that grows is crowded and rough. Energies are electronic, with no zero-point energy unless they say so. The slab is Co64Si64, with its lowest 64 atoms held, in a cell of 1.56 nm² by 27.5 Å, with a dipole correction. Its k-mesh is 2×2 shifted for structures and 2×2 shifted for energies, which are extrapolated from a Gaussian smearing of 0.2 eV. Each energy had a search for lower electronic states. rev-vdW-DF2's also tested for a magnet, and the other methods have spin only where it found one. Free molecules and solids were relaxed in rev-vdW-DF2 too, in cells and meshes of their own, and each method has one cutoff for them and the slab. Atoms count as bonded within 1.22 times the sum of their covalent radii plus 0.1 Å, and hollows of different stacking aren't told apart. Wavenumbers are with the slab held still, so by the reduced mass the stretch of a bond to one of its atoms is too low, by up to about half where that atom is much the lighter.", "search": "The learned potential PET-MAD relaxed 112 starts, which were made by bringing the free molecule down onto the face, so a form that lies behind a barrier isn't among them. It then tried 96 changes to the lowest. Another learned potential relaxed 144 more starts. DFT relaxed 4 of the proposed structures. Its metal stayed off the slab. ", "known_errors": ["Against 9 binding energies of H, O and small molecules on Ru, Rh and Ir, derived from measurements, the mean absolute error was 0.33 eV (29% of the mean size) in rev-vdW-DF2, 0.49 (43%) in r²SCAN+rVV10, 0.33 (29%) in optB88-vdW and 0.29 (25%) in RPBE. In rev-vdW-DF2, all of them were too strong. RPBE's error is mostly that of NH₃ and two alkanes, which it binds too weakly or not at all. In rev-vdW-DF2, 7 differences between them of over 0.2 eV (0.61 on average) were 25% off, and 100% had the right sign. So rev-vdW-DF2 missed our pass mark (0.2 eV and 25%, with differences under 50% off and 85% right in sign). Trends between faces are barely tested. No measured case had a halogen, a precursor or a large ligand, or was on Mo or a compound.", "In all 26 whole reactions that were checked against tabulated enthalpies (of metal halides, carbonyls and RuO₄), all four methods put the way from the gaseous precursor to the film too far uphill, by a mean 1.6 to 1.9 eV a molecule (47% to 57% of the mean size). Their spread doesn't show this error, and how it's shared among the steps is unknown.", "A random 75 early fragments were searched again, about three times as hard and from another seed. In rev-vdW-DF2 that found a state over 0.1 eV lower (3% of a mean formation energy) in 6 of them, by at most 0.8 eV. The larger ones among them had had about 50 to 65 starts on PET-MAD, where later ones have 112."], "adsorption_energy_eV": {"reaction": "CoH(PF3)4(g) → CoH(PF3)4*", "rev-vdW-DF2": -0.72, "r²SCAN+rVV10": -0.84, "optB88-vdW": -0.95, "RPBE": 0.58, "range": "1.53 eV, 198% of their mean size (0.23 eV without RPBE)", "signs": "differ, but only by RPBE's"}, "formation_energy_eV": {"reaction": "Co(solid) + 12 HF(g) + 4 PH3(g) → CoH(PF3)4* + 11.5 H2(g)", "rev-vdW-DF2": -8.41, "r²SCAN+rVV10": -9.27, "optB88-vdW": -9.15, "RPBE": -4.91, "range": "4.36 eV, 55% of their mean size (0.86 eV without RPBE)", "signs": "agree"}, "desorption": {"about": "Whole, by detailed balance with an ideal gas, assuming that every collision sticks with no barrier, on 15 sites a nm². It may react sooner. The adsorbate's atoms vibrate harmonically on a rigid slab, with imaginary modes and those under 50 cm⁻¹ raised to that, which understates the entropy of what is loosely bound.", "°C": [200, 300, 400], "rev-vdW-DF2_zero_point_change_on_adsorbing_eV": -0.07, "free_energy_of_adsorption_at_10_Pa_eV": {"rev-vdW-DF2": [0.62, 0.89, 1.17], "r²SCAN+rVV10": [0.5, 0.77, 1.05], "optB88-vdW": [0.39, 0.66, 0.94]}, "log10_rate_constant_per_s": {"rev-vdW-DF2": [10.2, 11.4, 12.3], "r²SCAN+rVV10": [8.9, 10.4, 11.4], "optB88-vdW": [7.7, 9.4, 10.5], "range": [2.5, 2.0, 1.8]}, "unbound_at_this_structure_or_too_weakly_bound_for_a_rate_in": ["RPBE"]}, "in_rev-vdW-DF2": {"bonded": "no bond to the slab", "bonds_to_the_slab_Å": "none, and the nearest contact is 1.88 Å", "own_bonds_Å": {"Co1–P3": 2.08, "F2–P3": 1.59, "P3–F4": 1.58, "P3–F5": 1.58, "Co1–P7": 2.1, "F6–P7": 1.57, "P7–F8": 1.57, "P7–F9": 1.57, "Co1–P11": 2.08, "F10–P11": 1.58, "P11–F12": 1.59, "P11–F13": 1.58, "Co1–P15": 2.08, "F14–P15": 1.59, "P15–F16": 1.58, "P15–F17": 1.58, "Co1–H18": 1.65}, "bader_charge_e": -0.3, "bader_charges_e": {"Co1": 0.05, "F2": -0.81, "P3": 2.35, "F4": -0.79, "F5": -0.81, "F6": -0.78, "P7": 2.42, "F8": -0.79, "F9": -0.79, "F10": -0.81, "P11": 2.35, "F12": -0.79, "F13": -0.81, "F14": -0.81, "P15": 2.34, "F16": -0.79, "F17": -0.81}, "work_function_eV": {"clean": 4.79, "with_it": 4.86}, "largest_move_of_a_slab_atom_Å": 0.16, "wavenumbers_cm-1": "14 16 19 35 38 45 49 54 55 57 62 66 90 91 94 167 177 177 196 203 207 210 216 218 321 324 327 340 341 349 359 361 382 382 385 486 487 489 500 550 566 776 782 798 799 803 804 805 815 820 855 857 864 1097", "poses_and_their_eV_above_it_on_the_structures_mesh": [["no bond to the slab", 0.0], ["no bond to the slab", 0.07]], "structure_Å": "Co1 0.00 0.00 3.62; F2 -2.44 1.95 2.93; P3 -0.97 1.84 3.51; F4 -1.25 2.62 4.86; F5 -0.34 3.04 2.71; F6 0.70 1.04 6.53; P7 -0.02 -0.09 5.71; F8 -1.40 -0.08 6.46; F9 0.62 -1.33 6.43; F10 2.89 -1.07 2.70; P11 2.07 0.05 3.46; F12 2.92 0.03 4.80; F13 2.78 1.31 2.80; F14 -2.40 -1.83 2.54; P15 -1.05 -1.78 3.37; F16 -1.60 -2.52 4.66; F17 -0.36 -3.04 2.72; H18 -0.02 0.03 1.97"}, "run_times": ["a search for a fragment's poses with the learned potential PET-MAD (146 atoms): 1,573 s on 16 vCPUs (AMD EPYC).", "relaxations with a learned potential, and not DFT (146 atoms): 22 s on one shared H100.", "rev-vdW-DF2 relaxation of a slab, 5 runs (128 to 146 atoms): 64 to 1,889 s each on 16 vCPUs (AMD EPYC, Intel Xeon).", "rev-vdW-DF2 single point on a slab, with a search for lower electronic states, 3 runs (128 to 146 atoms): 39 to 1,741 s each on 16 vCPUs (AMD EPYC).", "r²SCAN+rVV10 single point on a slab, with a search for lower electronic states, 2 runs (128 to 146 atoms): 226 to 391 s each on 16 vCPUs (AMD EPYC).", "optB88-vdW single point on a slab, with a search for lower electronic states, 2 runs (128 to 146 atoms): 64 to 70 s each on 16 vCPUs (AMD EPYC).", "RPBE single point on a slab, with a search for lower electronic states, 2 runs (128 to 146 atoms): 42 to 159 s each on 16 vCPUs (AMD EPYC, Intel Xeon).", "rev-vdW-DF2 force constants of an adsorbate by finite differences in the DFT code, 3 runs (146 atoms): 1,015 to 1,624 s each on 16 vCPUs (AMD EPYC, Intel Xeon)."]}